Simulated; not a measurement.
{"formula": "LaFe2Al2B", "space_group": "P4/mmm", "property": "altermagnetism and spin splitting", "method": {"name": "r²SCAN", "program": "dft", "known_error": "Its classing of a given order agreed with a second analysis for all 137 antiferromagnets in our tests, so it is as sure as the calculated order and structure."}, "notes": ["In the calculated order, spins are opposed in half of the Fe–Fe pairs at 2.87 Å and in all at 4.06 Å. The real crystal's pattern can be another.", "The remaining notes are on the crystal's structure and ground state.", "r²SCAN puts the magnetic metals Cr, Fe and Co too low in energy beside many of their compounds, so one that has been made can seem unstable, most of all where that element is among its competing phases.", "r²SCAN can give a metal moments that are too large, or that the real one lacks, and can choose the wrong order."], "caution": "The crystal's structure or ground state is in some doubt; see the notes after the results.", "structure": {"cell": {"a": 4.063, "c": 5.776}, "sites": [["La", "1a", 0, 0, 0], ["Fe", "2e", 0, 0.5, 0.5], ["Al", "2h", 0.5, 0.5, 0.2507], ["B", "1b", 0, 0, 0.5]], "relaxed_in": "r²SCAN", "starting_structure": "a calculated one, made by putting other elements into a structure from the Materials Project or the Crystallography Open Database and relaxing it with the learned potential PET-OMat"}, "values": {"is_altermagnet": false, "largest_spin_moment_within_a_sphere_μB": 1.91, "best_other_order_less_best_altermagnet_meV_per_magnetic_atom": -90}, "ground_state": {"method": "r²SCAN", "program": "dft", "energy_above_hull_meV_per_atom": 111, "magnetic_order": "antiferromagnetic"}, "notes_on_the_results": {"notes": ["It isn't an altermagnet, since a translation takes one spin's atoms to the other's, which makes the two spins' bands the same at every k-point. Of the orders that were searched, the best altermagnet lies 90 meV per Fe higher. That compares the best order of each sort on the structure and k-points of the search's rougher runs, and so leaves out what each gains by relaxing.", "The remaining notes are on the crystal's structure and ground state.", "In its magnetic order, a distortion strains the crystal by up to 1.0%, which is averaged out in the structure that is given."]}}